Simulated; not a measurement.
{"formula": "Ca3SbP", "space_group": "C2/m", "property": "Bader charges", "method": {"name": "r²SCAN+rVV10, with Bader's analysis of the density", "program": "our DFT code", "known_error": "In our tests on over 100 crystals, our DFT code's and VASP's mean charges of an element differed by 0.01 e in the median, and by about 0.3 e at most, in perchlorates, where our DFT code's match a calculation with all the electrons."}, "notes": ["Sites are numbered by element in the order of the structure's list, and are given only where an element's atoms differ by 0.05 e or more.", "A Bader charge is not an oxidation state: in a salt it's usually smaller, and in an alloy it also counts how the atoms share the space.", "Our own script averages the atoms' charges, and gives any maximum of the density on a bond between two like atoms of a non-metal or metalloid to those atoms.", "The values leave out spin–orbit coupling.", "The remaining notes are on the crystal's structure and ground state.", "Without spin–orbit coupling, a narrow gap in r²SCAN+rVV10 of a compound of Sb, Te, Hg or Tl can be too wide as well as too narrow."], "caution": "The crystal's structure or ground state is in some doubt; see the notes after the results.", "structure": {"cell": {"a": 15.674, "b": 4.738, "c": 8.159, "beta": 112.72}, "sites": [["Ca", "2a", 0, 0, 0], ["Ca", "2c", 0, 0, 0.5], ["Ca", "4i", 0.2533, 0, 0.3198], ["Ca", "4i", 0.3567, 0, 0.041], ["Sb", "4i", 0.4081, 0, 0.7066], ["P", "4i", 0.1639, 0, 0.8139]], "relaxed_in": "r²SCAN+rVV10", "starting_structure": "a calculated one from the Alexandria database"}, "values": {"mean_charges_e": {"Ca": 1.38, "Sb": -2.08, "P": -2.07}, "charges_of_unlike_sites_e": {"Ca1": 1.35, "Ca2": 1.47, "Ca3": 1.41, "Ca4": 1.33}, "mean_basin_volumes_Å3": {"Ca": 15.3, "Sb": 54.7, "P": 39.2}}, "ground_state": {"method": "r²SCAN+rVV10", "program": "our DFT code", "energy_above_hull_meV_per_atom": 47, "magnetic_order": "none"}, "notes_on_the_results": {"notes": ["The remaining notes are on the crystal's structure and ground state.", "The crystal lies 47 meV per atom above another structure of this formula, one from Alexandria in space group Pnma."]}, "run_times": {"this_property": ["Our DFT code, r²SCAN+rVV10 single point with Bader charges (10 atoms, 160 k-points): 11 s on 16 vCPUs (Intel Xeon)."]}}